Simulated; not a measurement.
{"formula": "CsSb2Br7", "space_group": "P-1", "property": "Mössbauer parameters", "of": {"nucleus": "121Sb"}, "method": {"name": "r²SCAN+rVV10", "program": "dft", "known_error": "In our tests its isomer shifts missed 16 measured ones by 0.5 mm/s on average, and its quadrupole couplings missed 83 measured ones of various elements, three of them Sb's, by 10% in the median."}, "notes": ["The parameters are for atoms at rest. Velocities are for the γ ray of 37.13 keV. The coupling is eQVzz, for the ground level's tabulated quadrupole moment Q of −543 mb (Stone, IAEA, INDC(NDS)-0833, 2021). A site's number counts its element's sites in the structure's order.", "The isomer shift is against InSb, from the density at the nucleus by a straight line that is fitted to the measured shifts of 16 sites. In our tests that line put InSb itself at +0.47 mm/s, and not at zero. How well it ranks similar crystals hasn't been tested.", "Spin–orbit coupling is left out, which can move the gradients at and beside Sb. In our tests it moved some heavy elements' by next to nothing, and Bi's in Bi₂Se₃ by over half.", "The remaining notes are on the crystal's structure and ground state.", "The gap of a halide in r²SCAN+rVV10 is typically 25 to 35% too narrow, by our tests.", "With spin–orbit coupling a gap in r²SCAN+rVV10 is usually too narrow, so it needn't be nearer the real one than the gap without."], "structure": {"cell": {"a": 7.534, "b": 9.423, "c": 10.447, "alpha": 77.68, "beta": 84.51, "gamma": 76.98}, "sites": [["Cs", "2i", 0.1077, 0.1499, 0.1826], ["Sb", "2i", 0.1895, 0.2913, 0.5633], ["Sb", "2i", 0.3696, 0.6496, 0.1203], ["Br", "2i", 0.0087, 0.7804, 0.1624], ["Br", "2i", 0.1187, 0.6436, 0.558], ["Br", "2i", 0.2338, 0.0156, 0.5558], ["Br", "2i", 0.2562, 0.4823, 0.9424], ["Br", "2i", 0.3802, 0.8651, 0.9249], ["Br", "2i", 0.3883, 0.3428, 0.3449], ["Br", "2i", 0.4588, 0.8066, 0.2835]], "relaxed_in": "r²SCAN+rVV10", "starting_structure": "a guess, made by putting other elements into another crystal's structure, and relaxing or resizing it with learned potentials"}, "values": {"sites": {"Sb1": {"isomer_shift_mm_per_s": -7.71, "quadrupole_coupling_mm_per_s": 6.31, "Vzz_1e21_V_per_m2": -14.4, "asymmetry": 0.19, "Vzz_axis": "at 37° to its shortest bond (to Br)"}, "Sb2": {"isomer_shift_mm_per_s": -8.31, "quadrupole_coupling_mm_per_s": 5.32, "Vzz_1e21_V_per_m2": -12.1, "asymmetry": 0.16, "Vzz_axis": "at 16° to its shortest bond (to Br)"}}, "mean_isomer_shift_mm_per_s": -8.01}, "ground_state": {"method": "r²SCAN+rVV10", "program": "dft", "energy_above_hull_meV_per_atom": 0, "magnetic_order": "none"}, "notes_on_the_results": {"notes": ["By Löwdin's projections, Sb1's valence shell holds 1.91 s and 2.18 p electrons, of which the p orbital along the axis of Vzz holds 0.80 electrons, and the two across it 0.69 each on average; Sb2's valence shell holds 1.93 s and 2.17 p electrons, of which the p orbital along the axis of Vzz holds 0.76 electrons, and the two across it 0.70 each on average. These counts move charge from anions to cations, so they compare only between sites with like neighbours, and to about 0.03 electron. In our tests an imbalance of under 0.2 electron followed the gradient poorly. In a few test crystals an s electron was worth about −19 mm/s of shift, and a p electron +1."]}, "run_times": {"this_property": ["r²SCAN+rVV10 single point with electric field gradients (20 atoms, 60 k-points): 23 s on 16 vCPUs (Intel Xeon).", "r²SCAN+rVV10 single point (20 atoms, 60 k-points): 54 s on 16 vCPUs (Intel Xeon).", "Together these used 21 vCPU-minutes."]}}